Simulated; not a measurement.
{"formula": "SrAuZn2Ge", "space_group": "I4mm", "property": "relaxed structure and formation energy", "method": {"name": "r²SCAN", "program": "dft", "known_error": "On alloys and other crystals with few anions or none in our tests, it missed measured formation enthalpies by 0.05 eV per atom and volumes by 1.5% on average. Its competing phases and elements may have used one too. Put on one zero, their energies agreed within 0.13 meV per atom in nine of ten, but about one magnetic run in fifty ended in another state."}, "notes": ["A learned potential took the relaxation's first steps, and DFT finished it. No distortion of lower symmetry was looked for, except any that an order of spins or orbitals brings, so the crystal may be unstable against one.", "The values with spin–orbit coupling rest on a further run, with no atom moved. All the others leave it out.", "The hull is built from a list of measured and predicted phases of these elements, in the same method. Most of those were relaxed by a learned potential and then loosely by DFT, which in a few left the potential's cell as it was.", "In our tests the cohesive energies of 22 transition metals missed by 0.4 eV per atom on average, and a compound carries its elements' errors in proportion.", "The states at the Fermi level are averaged over about 0.1 eV.", "Our list of phases has no other structure of this formula, so none was compared."], "values": {"formation_energy_eV_per_atom": -0.531, "energy_above_hull_meV_per_atom": 0, "cohesive_energy_eV_per_atom": 2.94, "band_gap_eV": 0.0, "states_at_fermi_level_per_eV_per_atom": 0.29, "unenhanced_sommerfeld_coefficient_mJ_per_K2_per_mol_of_atoms": 0.68, "density_g_per_cm3": 7.91, "volume_Å3_per_atom": 20.49, "magnetic_order": "none", "formation_energy_with_spin_orbit_eV_per_atom": -0.54, "band_gap_with_spin_orbit_eV": 0.0, "states_at_fermi_level_with_spin_orbit_per_eV_per_atom": 0.29, "dimensions_of_bonding": 3, "is_polar": true, "nearest_neighbours_Å": {"Zn–Ge": 2.57, "Au–Ge": 2.61, "Sr–Ge": 3.31}, "neighbours": {"Sr": "4 Ge at 3.31 Å, 4 Au at 3.31 Å and 8 Zn (4 at 3.45 and 4 at 3.56 Å)", "Au": "1 Ge at 2.61 Å, 4 Zn at 2.63 Å and 4 Sr at 3.31 Å", "Zn": "2 Ge at 2.57 Å, 2 Au at 2.63 Å, 4 Zn at 3.04 Å and 4 Sr (2 at 3.45 and 2 at 3.56 Å)", "Ge": "4 Zn at 2.57 Å, 1 Au at 2.61 Å and 4 Sr at 3.31 Å"}, "lowest_mixture_of_other_formulas": [{"formula": "SrAu4Zn9", "space_group": "I4/mcm", "share_of_atoms": 0.489, "formation_energy_eV_per_atom": -0.346, "structure_is_by_analogy": true}, {"formula": "Sr2AuGe3", "space_group": "Fmmm", "share_of_atoms": 0.248, "formation_energy_eV_per_atom": -0.722, "structure_is_from": "OQMD"}, {"formula": "SrZnGe", "space_group": "P6_3/mmc", "share_of_atoms": 0.229, "formation_energy_eV_per_atom": -0.63, "structure_is_by_analogy": true}, {"formula": "Sr2Au6Zn3", "space_group": "R-3c", "share_of_atoms": 0.035, "formation_energy_eV_per_atom": -0.593, "structure_is_from": "the Materials Project"}], "energy_above_that_mixture_meV_per_atom": -19}, "structure": {"cell": {"a": 4.302, "c": 11.071}, "sites": [["Sr", "2a", 0, 0, 0], ["Au", "2a", 0, 0, 0.381], ["Zn", "4b", 0, 0.5, 0.2439], ["Ge", "2a", 0, 0, 0.6169]], "relaxed_in": "r²SCAN", "before_relaxation": {"source": "a calculated one from the Open Quantum Materials Database", "space_group": "I4mm", "cell": {"a": 4.341, "c": 11.227}, "sites": [["Sr", "2a", 0, 0, 0], ["Au", "2a", 0, 0, 0.3836], ["Zn", "4b", 0, 0.5, 0.2441], ["Ge", "2a", 0, 0, 0.6169]]}}, "notes_on_the_results": {"notes": ["The formation energy is relative to fcc Sr (ferromagnetic in r²SCAN, unlike the real metal; the moments lower it by about 8 meV per atom), fcc Au, hcp Zn and diamond Ge.", "The relaxed crystal is itself among the listed phases, one from OQMD.", "No lower state came from starting with parallel spins."]}, "run_times": {"relaxation_and_ground_state": ["The learned potential PET-MAD, first guess at the structure, which DFT may not use (5 atoms): 14 s on 4 vCPUs (AMD EPYC).", "r²SCAN single point, 5 runs (5 atoms): from 9 s (100 k-points, spin-polarised) to 14 s (400 k-points, spin-polarised, light settings) on 4 vCPUs (AMD EPYC), summing to 58 s.", "r²SCAN relaxation, 2 runs (5 atoms, 5 steps): 19 s (400 k-points) and 23 s (864 k-points) on 4 vCPUs (AMD EPYC).", "r²SCAN single point with band energies (5 atoms, 512 k-points, bands at 184 k-points): 22 s on 4 vCPUs (AMD EPYC).", "r²SCAN single point with density of states (5 atoms, 243 k-points, 1,944-point k-mesh for the density of states): 20 s on 4 vCPUs (AMD EPYC).", "r²SCAN+SOC single point with density of states (5 atoms, 243 k-points, 1,944-point k-mesh for the density of states): 22 s on 16 vCPUs (AMD EPYC).", "Together these used 16 vCPU-minutes."]}}